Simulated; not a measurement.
{"series": "Te on Sb in GaSb", "what_changes": "the dopant's concentration, and with it the shape of its ordered array", "about": "These values are gathered from the members' own records, and the series may have further members that aren't given here. A pair of members is compared in the methods that have both. The methods disagree on it if two put it in opposite orders, each by more than any stated margin, and it's otherwise too close to tell if one is within that margin. Signs are counted likewise. A percentage is null where the mean size is within the margin. Agreement between methods doesn't show that they're right.", "quantities": [{"quantity": "free electrons for each dopant, with holes negative", "methods_and_checks": ["Plane-wave PAW calculations in VASP 6.6.1 (our patched build) of ordered supercells with the undoped lattice, on r²SCAN's structures (with rVV10 in a layered host), with no spin–orbit coupling. Our own script unfolds their bands onto the host's."], "members": [{"member": "1.56% of the Sb sites (2.7×10²⁰ cm⁻³)", "r²SCAN": 1.0, "TASK": 1.0, "LAK": 1.0}, {"member": "3.12% of the Sb sites (5.5×10²⁰ cm⁻³)", "r²SCAN": 1.0, "TASK": 1.0, "LAK": 1.0}, {"member": "6.25% of the Sb sites (1.1×10²¹ cm⁻³)", "HSE06": 1.0, "r²SCAN": 1.0, "TASK": 1.0, "LAK": 1.0}], "agreement": {"margin": 0.15, "all methods": {"on_each_member's_sign": {"agree": 3, "disagree": 0}, "on_each_pair's_order": {"agree": 0, "disagree": 0, "too_close_to_tell": 3}}, "TASK against r²SCAN": {"on_each_member's_sign": {"agree": 3, "disagree": 0}, "on_each_pair's_order": {"agree": 0, "disagree": 0, "too_close_to_tell": 3}, "mean_difference": 0.0, "mean_absolute_difference_as_percent_of_the_mean_size": 0.0, "mean_absolute_difference_in_changes_between_members_as_percent_of_their_mean_size": null}, "LAK against r²SCAN": {"on_each_member's_sign": {"agree": 3, "disagree": 0}, "on_each_pair's_order": {"agree": 0, "disagree": 0, "too_close_to_tell": 3}, "mean_difference": 0.0, "mean_absolute_difference_as_percent_of_the_mean_size": 0.0, "mean_absolute_difference_in_changes_between_members_as_percent_of_their_mean_size": null}}}, {"quantity": "the change in the gap between the host's band edges, at the undoped lattice, in eV", "methods_and_checks": ["Plane-wave PAW calculations in VASP 6.6.1 (our patched build) of ordered supercells with the undoped lattice, on r²SCAN's structures (with rVV10 in a layered host), with no spin–orbit coupling. Our own script unfolds their bands onto the host's. None of these functionals has the carriers' dynamical screening, which narrows a real doped crystal's gap, and only the hybrid has part of their exchange. The gap's narrowing by carriers missed our check: for Si in β-Ga₂O₃ and Zn in GaAs, HSE06 gave only about 12% of that inferred from measurements, and the meta-GGAs about 5%. For 11 isovalent dopants in tetrahedral hosts and In₂O₃, HSE06's change of gap, with the lattice free, always had the measured sign, and a median error of 0.02 eV, or 18% (15 to 34% in the meta-GGAs). It missed our check on the differences between one host's dopants. The array's shape matters. For 147 dopants in two shapes of cell, scaled to one concentration, r²SCAN's change of gap differed by a median of 0.012 eV (28% of it), and for one in ten by over 0.04 eV, or more than its own size. The edges are the host's own, at Γ and at Γ, and each is the mean of any states that the dopant splits, at one k-point of the cell. Its own states, a split-off one or another valley may lie further into the gap."], "members": [{"member": "1.56% of the Sb sites (2.7×10²⁰ cm⁻³)", "r²SCAN": -0.027, "TASK": -0.035, "LAK": -0.046}, {"member": "3.12% of the Sb sites (5.5×10²⁰ cm⁻³)", "r²SCAN": -0.004, "TASK": -0.002, "LAK": -0.012}, {"member": "6.25% of the Sb sites (1.1×10²¹ cm⁻³)", "HSE06": -0.046, "r²SCAN": -0.021, "TASK": -0.027, "LAK": -0.037}], "agreement": {"margin": 0.01, "all methods": {"on_each_member's_sign": {"agree": 2, "disagree": 0, "too_close_to_tell": 1}, "on_each_pair's_order": {"agree": 2, "disagree": 0, "too_close_to_tell": 1}}, "TASK against r²SCAN": {"on_each_member's_sign": {"agree": 2, "disagree": 0, "too_close_to_tell": 1}, "on_each_pair's_order": {"agree": 2, "disagree": 0, "too_close_to_tell": 1}, "mean_difference": -0.004, "mean_absolute_difference_as_percent_of_the_mean_size": 30.8, "mean_absolute_difference_in_changes_between_members_as_percent_of_their_mean_size": 43.5}, "LAK against r²SCAN": {"on_each_member's_sign": {"agree": 2, "disagree": 0, "too_close_to_tell": 1}, "on_each_pair's_order": {"agree": 2, "disagree": 0, "too_close_to_tell": 1}, "mean_difference": -0.0143, "mean_absolute_difference_as_percent_of_the_mean_size": 82.7, "mean_absolute_difference_in_changes_between_members_as_percent_of_their_mean_size": 47.8}}}, {"quantity": "the Fermi level's depth into the conduction band, in eV", "methods_and_checks": ["Plane-wave PAW calculations in VASP 6.6.1 (our patched build) of ordered supercells with the undoped lattice, on r²SCAN's structures (with rVV10 in a layered host), with no spin–orbit coupling. Our own script unfolds their bands onto the host's. The rise of the absorption edge, or of the Fermi level over the valence edge, missed our check: for 10 donors in oxides and GaN, HSE06's was always above the measured one, by a median of 0.24 eV, or 82%, and the meta-GGAs' by 0.23 to 0.29 eV. It had the right order in 39 of the 41 pairs of one lab's samples that differ by over 0.05 eV. Between two shapes of cell, for 120 donors and acceptors in r²SCAN, the dopant's effect on the Fermi level differed by a median of 0.006 eV (2% of its depth), and for one in ten by over 0.04 eV (9%). Its effect on the mass differed by under 4% of the mass for nine in ten."], "members": [{"member": "1.56% of the Sb sites (2.7×10²⁰ cm⁻³)", "r²SCAN": 0.445, "TASK": 0.452, "LAK": 0.384}, {"member": "3.12% of the Sb sites (5.5×10²⁰ cm⁻³)", "r²SCAN": 0.534, "TASK": 0.532, "LAK": 0.455}, {"member": "6.25% of the Sb sites (1.1×10²¹ cm⁻³)", "HSE06": 0.669, "r²SCAN": 0.684, "TASK": 0.717, "LAK": 0.604}], "agreement": {"margin": 0.03, "all methods": {"on_each_member's_sign": {"agree": 3, "disagree": 0}, "on_each_pair's_order": {"agree": 3, "disagree": 0}}, "TASK against r²SCAN": {"on_each_member's_sign": {"agree": 3, "disagree": 0}, "on_each_pair's_order": {"agree": 3, "disagree": 0}, "mean_difference": 0.0127, "mean_absolute_difference_as_percent_of_the_mean_size": 2.5, "mean_absolute_difference_in_changes_between_members_as_percent_of_their_mean_size": 14.6}, "LAK against r²SCAN": {"on_each_member's_sign": {"agree": 3, "disagree": 0}, "on_each_pair's_order": {"agree": 3, "disagree": 0}, "mean_difference": -0.0733, "mean_absolute_difference_as_percent_of_the_mean_size": 13.2, "mean_absolute_difference_in_changes_between_members_as_percent_of_their_mean_size": 7.9}}}, {"quantity": "the electrons' optical mass, in free electron masses", "methods_and_checks": ["Plane-wave PAW calculations in VASP 6.6.1 (our patched build) of ordered supercells with the undoped lattice, on r²SCAN's structures (with rVV10 in a layered host), with no spin–orbit coupling. Our own script unfolds their bands onto the host's. The masses missed our check against measured plasma energies: for 10 pairs of host and dopant, HSE06's median error was 32%, and the meta-GGAs' 19 to 34%. In HSE06, Mo in In₂O₃ got no mass, and counts as a miss. P in Ge was within 1%, Sn in In₂O₃ about 10% too light, C in GaAs 45% too heavy, and Nb in SrTiO₃ 65% too light. Two labs' masses for Al in ZnO themselves differ by a factor of 1.8. Between two shapes of cell, for 120 donors and acceptors in r²SCAN, the dopant's effect on the Fermi level differed by a median of 0.006 eV (2% of its depth), and for one in ten by over 0.04 eV (9%). Its effect on the mass differed by under 4% of the mass for nine in ten."], "members": [{"member": "1.56% of the Sb sites (2.7×10²⁰ cm⁻³)", "r²SCAN": 0.155, "TASK": 0.163, "LAK": 0.165}, {"member": "3.12% of the Sb sites (5.5×10²⁰ cm⁻³)", "r²SCAN": 0.173, "TASK": 0.179, "LAK": 0.181}, {"member": "6.25% of the Sb sites (1.1×10²¹ cm⁻³)", "HSE06": 0.204, "r²SCAN": 0.207, "TASK": 0.207, "LAK": 0.215}], "agreement": {"margin": 0.02, "all methods": {"on_each_member's_sign": {"agree": 3, "disagree": 0}, "on_each_pair's_order": {"agree": 2, "disagree": 0, "too_close_to_tell": 1}}, "TASK against r²SCAN": {"on_each_member's_sign": {"agree": 3, "disagree": 0}, "on_each_pair's_order": {"agree": 2, "disagree": 0, "too_close_to_tell": 1}, "mean_difference": 0.00467, "mean_absolute_difference_as_percent_of_the_mean_size": 2.6, "mean_absolute_difference_in_changes_between_members_as_percent_of_their_mean_size": 15.4}, "LAK against r²SCAN": {"on_each_member's_sign": {"agree": 3, "disagree": 0}, "on_each_pair's_order": {"agree": 2, "disagree": 0, "too_close_to_tell": 1}, "mean_difference": 0.00867, "mean_absolute_difference_as_percent_of_the_mean_size": 4.9, "mean_absolute_difference_in_changes_between_members_as_percent_of_their_mean_size": 3.8}}}, {"quantity": "the electrons' optical mass over that of the undoped host's rigid bands with as many, less one, in %", "methods_and_checks": ["Plane-wave PAW calculations in VASP 6.6.1 (our patched build) of ordered supercells with the undoped lattice, on r²SCAN's structures (with rVV10 in a layered host), with no spin–orbit coupling. Our own script unfolds their bands onto the host's. Between two shapes of cell, for 120 donors and acceptors in r²SCAN, the dopant's effect on the Fermi level differed by a median of 0.006 eV (2% of its depth), and for one in ten by over 0.04 eV (9%). Its effect on the mass differed by under 4% of the mass for nine in ten."], "members": [{"member": "1.56% of the Sb sites (2.7×10²⁰ cm⁻³)", "r²SCAN": 3.0, "TASK": 3.0, "LAK": 3.0}, {"member": "3.12% of the Sb sites (5.5×10²⁰ cm⁻³)", "r²SCAN": 3.0, "TASK": 3.0, "LAK": 3.0}, {"member": "6.25% of the Sb sites (1.1×10²¹ cm⁻³)", "HSE06": 2.0, "r²SCAN": 2.0, "TASK": 2.0, "LAK": 2.0}], "agreement": {"margin": 8.0, "all methods": {"on_each_member's_sign": {"agree": 0, "disagree": 0, "too_close_to_tell": 3}, "on_each_pair's_order": {"agree": 0, "disagree": 0, "too_close_to_tell": 3}}, "TASK against r²SCAN": {"on_each_member's_sign": {"agree": 0, "disagree": 0, "too_close_to_tell": 3}, "on_each_pair's_order": {"agree": 0, "disagree": 0, "too_close_to_tell": 3}, "mean_difference": 0.0, "mean_absolute_difference_as_percent_of_the_mean_size": null, "mean_absolute_difference_in_changes_between_members_as_percent_of_their_mean_size": null}, "LAK against r²SCAN": {"on_each_member's_sign": {"agree": 0, "disagree": 0, "too_close_to_tell": 3}, "on_each_pair's_order": {"agree": 0, "disagree": 0, "too_close_to_tell": 3}, "mean_difference": 0.0, "mean_absolute_difference_as_percent_of_the_mean_size": null, "mean_absolute_difference_in_changes_between_members_as_percent_of_their_mean_size": null}}}, {"quantity": "the rise of the vertical absorption edge with electrons, at the undoped lattice, in eV", "methods_and_checks": ["Plane-wave PAW calculations in VASP 6.6.1 (our patched build) of ordered supercells with the undoped lattice, on r²SCAN's structures (with rVV10 in a layered host), with no spin–orbit coupling. Our own script unfolds their bands onto the host's. None of these functionals has the carriers' dynamical screening, which narrows a real doped crystal's gap, and only the hybrid has part of their exchange. The rise of the absorption edge, or of the Fermi level over the valence edge, missed our check: for 10 donors in oxides and GaN, HSE06's was always above the measured one, by a median of 0.24 eV, or 82%, and the meta-GGAs' by 0.23 to 0.29 eV. It had the right order in 39 of the 41 pairs of one lab's samples that differ by over 0.05 eV."], "members": [{"member": "1.56% of the Sb sites (2.7×10²⁰ cm⁻³)", "r²SCAN": 0.432, "TASK": 0.439, "LAK": 0.353}, {"member": "3.12% of the Sb sites (5.5×10²⁰ cm⁻³)", "r²SCAN": 0.552, "TASK": 0.563, "LAK": 0.465}, {"member": "6.25% of the Sb sites (1.1×10²¹ cm⁻³)", "HSE06": 0.656, "r²SCAN": 0.695, "TASK": 0.741, "LAK": 0.598}], "agreement": {"margin": 0.03, "all methods": {"on_each_member's_sign": {"agree": 3, "disagree": 0}, "on_each_pair's_order": {"agree": 3, "disagree": 0}}, "TASK against r²SCAN": {"on_each_member's_sign": {"agree": 3, "disagree": 0}, "on_each_pair's_order": {"agree": 3, "disagree": 0}, "mean_difference": 0.0213, "mean_absolute_difference_as_percent_of_the_mean_size": 3.8, "mean_absolute_difference_in_changes_between_members_as_percent_of_their_mean_size": 14.8}, "LAK against r²SCAN": {"on_each_member's_sign": {"agree": 3, "disagree": 0}, "on_each_pair's_order": {"agree": 3, "disagree": 0}, "mean_difference": -0.0877, "mean_absolute_difference_as_percent_of_the_mean_size": 15.7, "mean_absolute_difference_in_changes_between_members_as_percent_of_their_mean_size": 6.8}}}, {"quantity": "the change in the gap once the lattice is free, in eV", "methods_and_checks": ["Plane-wave PAW calculations in VASP 6.6.1 (our patched build) of ordered supercells with the undoped lattice, on r²SCAN's structures (with rVV10 in a layered host), with no spin–orbit coupling. Our own script unfolds their bands onto the host's. None of these functionals has the carriers' dynamical screening, which narrows a real doped crystal's gap, and only the hybrid has part of their exchange. The gap's narrowing by carriers missed our check: for Si in β-Ga₂O₃ and Zn in GaAs, HSE06 gave only about 12% of that inferred from measurements, and the meta-GGAs about 5%. For 11 isovalent dopants in tetrahedral hosts and In₂O₃, HSE06's change of gap, with the lattice free, always had the measured sign, and a median error of 0.02 eV, or 18% (15 to 34% in the meta-GGAs). It missed our check on the differences between one host's dopants. The array's shape matters. For 147 dopants in two shapes of cell, scaled to one concentration, r²SCAN's change of gap differed by a median of 0.012 eV (28% of it), and for one in ten by over 0.04 eV, or more than its own size. The edges are the host's own, at Γ and at Γ, and each is the mean of any states that the dopant splits, at one k-point of the cell. Its own states, a split-off one or another valley may lie further into the gap. To that is added the undoped host's change of gap, in r²SCAN, under the strain that would free the doped cell."], "members": [{"member": "3.12% of the Sb sites (5.5×10²⁰ cm⁻³)", "r²SCAN": -0.053, "TASK": -0.051, "LAK": -0.062}, {"member": "6.25% of the Sb sites (1.1×10²¹ cm⁻³)", "HSE06": -0.139, "r²SCAN": -0.114, "TASK": -0.12, "LAK": -0.13}], "agreement": {"margin": 0.01, "all methods": {"on_each_member's_sign": {"agree": 2, "disagree": 0}, "on_each_pair's_order": {"agree": 1, "disagree": 0}}, "TASK against r²SCAN": {"on_each_member's_sign": {"agree": 2, "disagree": 0}, "on_each_pair's_order": {"agree": 1, "disagree": 0}, "mean_difference": -0.002, "mean_absolute_difference_as_percent_of_the_mean_size": 4.8, "mean_absolute_difference_in_changes_between_members_as_percent_of_their_mean_size": 13.1}, "LAK against r²SCAN": {"on_each_member's_sign": {"agree": 2, "disagree": 0}, "on_each_pair's_order": {"agree": 1, "disagree": 0}, "mean_difference": -0.0125, "mean_absolute_difference_as_percent_of_the_mean_size": 15.0, "mean_absolute_difference_in_changes_between_members_as_percent_of_their_mean_size": 11.5}}}, {"quantity": "the lattice's mean linear strain over the dopants' density, in Å³", "methods_and_checks": ["r²SCAN in VASP 6.6.1 (our patched build): the stress of an ordered supercell, relaxed at the undoped lattice, over the host's stiffness. Against measured lattices, for 17 dopants in Si, Ge, diamond, GaAs, GaSb and two oxides, the median error in the strain over the dopants' density was 0.25 Å³, or 9%, with every sign right, which passed our check. In those oxides, Nb's in SrTiO₃ was 1% too large, and Sn's in In₂O₃ 37% too small. It has no layered host. "], "members": [{"member": "3.12% of the Sb sites (5.5×10²⁰ cm⁻³)", "r²SCAN": 3.9}, {"member": "6.25% of the Sb sites (1.1×10²¹ cm⁻³)", "r²SCAN": 3.71}]}]}